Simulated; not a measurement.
{"formula": "YSF", "space_group": "P4/nmm", "property": "large polarons", "method": {"name": "r²SCAN, by Fröhlich's model and Feynman's solution of it, from the band masses, the Born charges and the vibrations at Γ", "program": "dft", "known_error": "In our tests on six simple semiconductors and halides, the electrons' coupling lay within 20% of the value that follows from measurements in five (listed by Devreese, arXiv:cond-mat/0004497) and was half of it in CuCl (whose measured phonon we took from memory), and holes, edges of d or f bands and compounds of Pb, Bi or Po weren't tested."}, "notes": ["Masses are in electron masses, at the polar phonons' energy from each band edge, and α is the Fröhlich coupling. The model leaves out short-range forces, which can trap a carrier whatever its α.", "The remaining notes are on the crystal's structure and ground state.", "The gap in r²SCAN is typically 20 to 30% too narrow, by our tests."], "caution": "The crystal's structure or ground state is in some doubt; see the notes after the results.", "values": {"electron_frohlich_coupling": 1.42, "electron_polaron_binding_meV": 67, "electron_polaron_mass_m_e": 0.54, "hole_frohlich_coupling": 1.95, "hole_polaron_binding_meV": 94, "hole_polaron_mass_m_e": 1.1, "mean_longitudinal_polar_phonon_meV": 46}, "structure": {"origin_choice": 2, "cell": {"a": 3.777, "c": 6.822}, "sites": [["Y", "2c", 0.25, 0.25, 0.227], ["S", "2c", 0.25, 0.25, 0.6457], ["F", "2a", 0.75, 0.25, 0]], "relaxed_in": "r²SCAN", "starting_structure": "a calculated one from the Materials Project"}, "ground_state": {"method": "r²SCAN", "program": "dft", "energy_above_hull_meV_per_atom": 0, "magnetic_order": "none"}, "notes_on_the_results": {"notes": ["ε∞ is 5.34 and ε₀ is 15.5, and 1/ε∞ − 1/ε₀, as a mean over directions, is 0.124. The longitudinal polar modes that screen most lie between 41 and 53 meV.", "Electrons, at Γ: the conductivity mass is 0.41, and α uses ⟨√m⟩² = 0.43. Summed over the polar modes, α is 1.42, and with a mean phonon of 47 meV the length √(ħ/2mω) is 13.7 Å. The polaron is bound by 67.5 meV, and its mass is 0.54. By direction and band, the masses run from about 0.32 to 0.95 or more, so one mass stands for them only roughly.", "Holes, at Γ: the conductivity mass is 0.70, and α uses ⟨√m⟩² = 0.80, over 2 bands. Summed over the polar modes, α is 1.95, and with a mean phonon of 47 meV the length √(ħ/2mω) is 10.1 Å. The polaron is bound by 93.8 meV, and its mass is 1.1. With the band's anisotropy, the coupling is taken to add to the polaron's mass as α = 2.45 would in a round band. The bands' mixing, which is left out, would make the polaron heavier. By direction and band, the masses run from about 0.23 to 3.9 or more, so one mass stands for them only roughly.", "The remaining notes are on the crystal's structure and ground state.", "Only estimates put some other structures of this formula higher, so one may still be lower. They rest partly on a stored DFT result in the DFT code's r²SCAN, and partly on a structure that a learned potential relaxed, and DFT didn't."]}, "run_times": {"this_property": ["r²SCAN DFPT Γ-point phonons, permittivity and Born charges with their ground state (6 atoms, 150 k-points, further k-points of its own for the field's response): 30 s on 4 vCPUs (AMD EPYC).", "r²SCAN single point with band energies (6 atoms, 100 k-points, bands at 49 k-points): 6 s on 4 vCPUs (AMD EPYC).", "Together these used 2.4 vCPU-minutes."]}}